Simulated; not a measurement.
{"conductor": "TiN (rock salt)", "boundary": "Σ43 (335)[1-10] symmetric tilt boundary", "disorientation_deg": 60.8, "series": ["The resistance of grain boundaries in TiN (rock salt): symmetric tilt about [1-10]", "The resistance of the Σ43 (335)[1-10] symmetric tilt boundary in cubic conductors"], "method": "Landauer transmission at zero bias between two semi-infinite perfect crystals, from plane-wave PAW DFT in our DFT code, in r²SCAN, PBEsol and LAK (the meta-GGA of Lebeda, Aschebrock and Kümmel), all on one structure. The junction's potential comes from a slab of 149 atoms, with about 15 Å or more of each crystal, k-points that span 57 Å or more, Fermi–Dirac occupations at 300 K and no search for lower electronic states. Each crystal's potential comes from a bulk run of its own. The plane waves fade out smoothly around 510 eV in r²SCAN, 480 eV in PBEsol and 570 eV in LAK. The conductance per area, G, is averaged over the electrons' energies at 300 K, with the atoms at rest, and is summed over 381 inequivalent k-points in r²SCAN, on a fixed mesh of 38×38. With G₁ and G₂ the perfect crystals' ballistic conductances, the specific resistance is 1/G − (1/G₁ + 1/G₂)/2, a formula that takes the arriving electrons' directions to be randomised. 1 fΩ m² is 10⁻¹⁵ Ω m². In r²SCAN, PBEsol and LAK we left out the program's second self-consistent run, at 300 K and on refined k-points.", "structure_found_by": "The clean boundary is flat, ordered and at 0 K. 358 trials on interatomic potentials, ranked by the learned potential PET-MAD, proposed its forms, at the crystal's own composition. r²SCAN relaxed the best in a periodic bicrystal, whose boundaries are about 13 Å apart, and this is the lowest that ended soundly, or the simplest that ties with it. It was then set between two perfect crystals at r²SCAN's lattice, which were held at the offset of that bicrystal's grains, and r²SCAN relaxed the 19 Å between them again, in a slab with about 7 Å or more of each.", "tests": "On 15 ordered grain boundaries in 11 conductors, 25 Å of each crystal in the slab changed the resistance by at most 0.5%. Relaxing a region about 10 Å thicker around each of those boundaries changed its resistance by at most 2%. As a second code, SIESTA with TBtrans repeated 200 of our smaller ordered boundaries in PBEsol, on the same structures and by the same formula. Of those, 95 had a guest, and 183 were drawn at random. It gave no result on 2 more. Our DFT code's whole resistance differed from SIESTA's by a median 1.3%, and by at most 20%.", "lab_check": "We found no usable measurement of the resistance of a boundary or fault in such a compound. On elemental metals' clean boundaries this method missed its lab check, as in earlier studies, since real polycrystals resisted up to several times as much.", "doubts": ["Some of these results are doubtful; see the notes after them."], "results": {"r²SCAN": {"specific_resistance_fOhm_m2": 1.22, "conductance_per_fOhm_m2": 0.504, "perfect_crystal's_ballistic_conductance_per_fOhm_m2": 1.3, "percent_of_channels_reflected": 61.3, "change_in_the_resistance_on_every_other_k_point_percent": -0.3}, "PBEsol": {"specific_resistance_fOhm_m2": 1.18, "conductance_per_fOhm_m2": 0.5123, "perfect_crystal's_ballistic_conductance_per_fOhm_m2": 1.3, "percent_of_channels_reflected": 60.6, "change_in_the_resistance_on_every_other_k_point_percent": -0.4}, "LAK": {"specific_resistance_fOhm_m2": 1.23, "conductance_per_fOhm_m2": 0.5007, "perfect_crystal's_ballistic_conductance_per_fOhm_m2": 1.3, "percent_of_channels_reflected": 61.6, "change_in_the_resistance_on_every_other_k_point_percent": -0.2}}, "range_across_methods_as_percent_of_their_mean": 3.8, "resistivity_that_one_such_boundary_across_a_line_every_10_nm_would_add_uOhm_cm": {"r²SCAN": 12.2, "PBEsol": 11.8, "LAK": 12.3}, "copper_calculated_likewise": {"boundary": "Σ5 (210)[001] symmetric tilt boundary", "specific_resistance_fOhm_m2": {"r²SCAN": 0.142, "PBEsol": 0.14, "LAK": 0.146}, "this_boundary's_over_that": {"r²SCAN": 8.6, "PBEsol": 8.4, "LAK": 8.4}}, "the_boundary": {"about": "In r²SCAN, for the clean boundary in the periodic bicrystal. A bond joins unlike atoms within 2.64 Å. An atom is disturbed if its neighbours lie, as a root mean square, over a tenth of the shortest bond from their places in either grain.", "lattice_constants_A": [4.232, 4.232, 4.232], "energy_J_m2": 2.582, "excess_volume_A3_per_A2": 0.38, "repeat's_area_A2": 29.4, "the_boundary's_plane_is": "a mirror", "disturbed_atoms_per_nm2": 44.3, "net_bonds_missing_per_nm2": 6.8, "shortest_distances_A": {"bicrystal": {"N–N": 2.29, "N–Ti": 1.96, "Ti–Ti": 2.56}, "bulk": {"N–N": 2.99, "N–Ti": 2.12, "Ti–Ti": 2.99}}}, "its_electrons": {"method": "r²SCAN", "percent_reflected_at_0.15_eV_below_the_Fermi_level_at_it_and_0.15_eV_above": [62, 61, 60], "least_and_most_Bader_charge_e": {"between_the_crystals": {"N": [-1.85, -1.61], "Ti": [1.45, 1.88]}, "in_the_lower_crystal": {"Ti": 1.83, "N": -1.83}}}, "structure": {"repeat_in_the_plane_A": [[2.9926, 0.0, 0.0], [1.4963, 9.8119, 0.0]], "lower_crystal": {"fills_the_heights_below_A": 3.257, "vectors_A": [[-2.9926, 0.0, 0.0], [-1.4963, -9.8119, 0.0], [-1.4963, -2.51, 0.6454]], "atoms_A": [["Ti", 1.496, 0.0, 6.323], ["N", 1.496, 0.913, 9.873]]}, "atoms_between_A": [["N", 1.496, 6.394, 3.419], ["Ti", 2.993, 0.245, 3.73], ["N", 2.993, 3.89, 4.066], ["Ti", 2.993, 7.53, 4.401], ["N", 1.496, 1.369, 4.714], ["Ti", 1.496, 5.036, 5.044], ["N", 1.496, 8.678, 5.357], ["Ti", 2.993, 2.521, 5.664], ["N", 2.993, 6.174, 5.999], ["Ti", 1.496, 0.001, 6.33], ["N", 1.496, 3.656, 6.651], ["Ti", 1.496, 7.286, 6.987], ["N", 2.993, 1.143, 7.273], ["Ti", 2.993, 4.818, 7.596], ["N", 2.993, 8.433, 7.948], ["Ti", 1.496, 2.266, 8.252], ["N", 1.496, 5.959, 8.599], ["Ti", 1.496, 9.585, 8.888], ["N", 2.993, 3.436, 9.192], ["Ti", 2.993, 7.096, 9.647], ["N", 1.496, 0.901, 9.852], ["Ti", 1.496, 4.609, 10.178], ["N", 1.496, 8.186, 10.59], ["Ti", 2.993, 2.01, 10.826], ["N", 2.993, 5.716, 11.263], ["Ti", 2.993, 9.352, 11.365], ["N", 1.496, 3.177, 11.504], ["N", 2.993, 0.494, 12.646], ["Ti", 1.496, 6.626, 12.646], ["Ti", 2.993, 4.134, 12.646], ["N", 1.496, 3.177, 13.788], ["Ti", 2.993, 9.352, 13.927], ["N", 2.993, 5.716, 14.029], ["Ti", 2.993, 2.01, 14.466], ["N", 1.496, 8.186, 14.703], ["Ti", 1.496, 4.609, 15.114], ["N", 1.496, 0.901, 15.44], ["Ti", 2.993, 7.096, 15.645], ["N", 2.993, 3.436, 16.1], ["Ti", 1.496, 9.585, 16.404], ["N", 1.496, 5.959, 16.693], ["Ti", 1.496, 2.266, 17.04], ["N", 2.993, 8.433, 17.344], ["Ti", 2.993, 4.818, 17.697], ["N", 2.993, 1.143, 18.019], ["Ti", 1.496, 7.286, 18.305], ["N", 1.496, 3.656, 18.641], ["Ti", 1.496, 0.001, 18.962], ["N", 2.993, 6.174, 19.293], ["Ti", 2.993, 2.521, 19.628], ["N", 1.496, 8.678, 19.936], ["Ti", 1.496, 5.036, 20.248], ["N", 1.496, 1.369, 20.578], ["Ti", 2.993, 7.53, 20.891], ["N", 2.993, 3.89, 21.226], ["Ti", 2.993, 0.245, 21.562], ["N", 1.496, 6.394, 21.873]], "upper_crystal": {"fills_the_heights_above_A": 22.035, "vectors_A": [[2.9926, 0.0, 0.0], [1.4963, 9.8119, 0.0], [1.4963, 2.51, 0.6454]], "atoms_A": [["Ti", 1.496, 0.0, 18.969], ["N", 1.496, -0.913, 22.519]]}}, "notes_on_the_results": {"doubts": ["In the transmission's longer slab r²SCAN leaves a force of 0.11 eV/Å on a relaxed atom."]}, "run_times": ["r²SCAN relaxation between two leads, in our DFT code (101 atoms): 134 s on 32 vCPUs (AMD EPYC 9755).", "r²SCAN transmission in our DFT code (149 atoms): 1,133 s on 32 vCPUs (Intel Xeon).", "PBEsol transmission in our DFT code (149 atoms): 1,052 s on 32 vCPUs (AMD EPYC 9755).", "LAK transmission in our DFT code (149 atoms): 734 s on 32 vCPUs (AMD EPYC)."]}